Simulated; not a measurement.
{"formula": "RbNaYF5", "space_group": "C2/c", "property": "electric field gradients and quadrupole couplings", "method": {"name": "r²SCAN", "program": "dft", "known_error": "In our tests on 74 crystals, 83 quadrupole couplings of various elements lay typically 10% from the measured ones, and within 25% four times in five, though small ones can be far off."}, "notes": ["The gradients are for atoms at rest. Vzz is the tensor's principal value of largest size. A coupling is the size of eQVzz/h, for the isotope's tabulated quadrupole moment Q (Stone, IAEA, INDC(NDS)-0833, 2021). A site's number counts its element's sites in the structure's order.", "The remaining notes are on the crystal's structure and ground state.", "The gap of a halide in r²SCAN is typically 25 to 35% too narrow, by our tests."], "caution": "Some of these results are doubtful; see the notes after them.", "structure": {"cell": {"a": 7.573, "b": 10.644, "c": 8.369, "beta": 112.04}, "sites": [["Rb", "4e", 0, 0.3335, 0.25], ["Na", "4e", 0, 0.6836, 0.25], ["Y", "4a", 0, 0, 0], ["F", "4e", 0, 0.0632, 0.25], ["F", "8f", 0.0921, 0.1885, 0.592], ["F", "8f", 0.2044, 0.4475, 0.9204]], "relaxed_in": "r²SCAN", "starting_structure": "a calculated one from the Alexandria database"}, "values": {"sites": {"Rb": {"Vzz_1e21_V_per_m2": 5.79, "asymmetry": 0.28, "isotope": "87Rb", "quadrupole_coupling_size_MHz": 18.7, "highest_NQR_line_MHz": 9.46}, "Na": {"Vzz_1e21_V_per_m2": 0.74, "asymmetry": 0.57, "Vzz_axis": "along a", "isotope": "23Na", "quadrupole_coupling_size_MHz": 1.86, "highest_NQR_line_MHz": 0.981}, "Y": {"Vzz_1e21_V_per_m2": 5.52, "asymmetry": 0.46}, "F1": {"Vzz_1e21_V_per_m2": 2.37, "asymmetry": 0.58}, "F2": {"Vzz_1e21_V_per_m2": 0.85, "asymmetry": 0.89}, "F3": {"Vzz_1e21_V_per_m2": 0.74, "asymmetry": 0.29}}}, "ground_state": {"method": "r²SCAN", "program": "dft", "energy_above_hull_meV_per_atom": 74, "magnetic_order": "none"}, "notes_on_the_results": {"notes": ["Where the asymmetry is near 1, Vzz's sign and axis say little."]}, "run_times": {"this_property": ["r²SCAN single point with electric field gradients (16 atoms, 144 k-points): 9 s on 16 vCPUs (Intel Xeon)."]}}